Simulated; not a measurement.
{"step": "Ti(NH2)F* → Ti(HF)(NH)*", "face": "TiN(100)", "about": "Part of a network of reactions for the thermal atomic layer deposition of TiN on itself. The slab was cut from the crystal at rev-vdW-DF2's lattice (a = 4.230 Å), and is 6.4 Å thick, with its lowest 50% of atoms held and N and Ti outermost. In rev-vdW-DF2 it had the lowest surface energy of 6 endings with the film's own formula, of 6 low-index faces that aren't polar, each in its smallest cell. In rev-vdW-DF2's tests of this slab with Cl, CO and an adatom, a finer k-mesh than the energies' moved an energy of adsorption by up to 0.03 eV (1.4%), a wider cell (where the site was the same) by 0.010 eV (0.5%), and more held layers by 0.12 eV (6.2%), where the percentages are of those energies' mean size. Its low work function can bring the program's warning of density in the vacuum, but 7.5 Å more vacuum moved the energies of NH₃, NH₂ and Br by under 0.001 eV (0.1% of their binding). Vibrations are taken on a rigid slab, so by the reduced mass the stretch of a bond to one of its N, other than H's, can be a quarter or more too low.", "method": "Plane-wave PAW DFT in our DFT code. rev-vdW-DF2 made the structures and vibrations, from starts that learned potentials proposed, and r²SCAN+rVV10, optB88-vdW and RPBE are single points on those structures. optB88-vdW is close kin to rev-vdW-DF2, so their agreement shows little, and RPBE has no dispersion, so it binds large fragments too weakly. A star marks what is adsorbed. Each fragment is alone in its cell on a clean face, where a film that grows is crowded and rough. Energies are electronic, with no zero-point energy unless they say so. The slab is Ti48N48, with its lowest 48 atoms held, in a cell of 1.07 nm² by 25 Å, with a dipole correction. Its k-mesh is 2×2 shifted for structures and 3×3 for energies, which are extrapolated from a Gaussian smearing of 0.2 eV. Each energy had a search for lower electronic states. rev-vdW-DF2's also tested for a magnet, and the other methods have spin only where it found one. Wavenumbers are with the slab held still, so by the reduced mass the stretch of a bond to one of its atoms is too low, by up to about half where that atom is much the lighter. Reactants and products are each at their lowest found, and apart, from runs that aren't among those timed here. Atoms count as bonded within 1.22 times the sum of their covalent radii plus 0.1 Å, and hollows of different stacking aren't told apart.", "search": "The learned potential PET-MAD began 36 scans and 80 guesses with the bonds half made, and refined the lowest. DFT tried 1 of the lowest paths, and a lower one may exist. Moves between sites and conformers are taken to be faster than the step. One calculator jumped between all these structures, which is the likely cause of any warning on its trajectory's energy.", "known_errors": ["Against 15 barriers of small molecules on Ru, Rh, Ir and NiAl, derived from measurements (three are those of functionals that match molecular beams, one of them RPBE), the mean absolute error was 0.41 eV (46% of the mean size) in rev-vdW-DF2, 0.50 (55%) in r²SCAN+rVV10, 0.35 (39%) in optB88-vdW and 0.16 (18%) in RPBE. On average rev-vdW-DF2 put the 7 from the gas 0.56 eV (77%) too low, the 5 splittings on the surface 0.29 eV (31%) too low and the 3 recombinations 0.28 eV (22%) too high. In rev-vdW-DF2, 29 differences between them of over 0.2 eV (0.87 on average) were 58% off, and 86% had the right sign. So rev-vdW-DF2 missed our pass mark (0.2 eV and 25%, with differences under 50% off and 85% right in sign). RPBE met it. Trends between faces are barely tested. No measured case had a halogen, a precursor or a large ligand, or was on Mo or a silicide.", "In all 26 whole reactions that were checked against tabulated enthalpies (of metal halides, carbonyls and RuO₄), all four methods put the way from the gaseous precursor to the film too far uphill, by a mean 1.6 to 1.9 eV a molecule (47% to 57% of the mean size). Their spread doesn't show this error, and how it's shared among the steps is unknown.", "A random 162 steps were searched again on PET-MAD alone, about three times as hard and from another seed. In rev-vdW-DF2 its top was over 0.1 eV lower (about 14% of a typical barrier) in 24, and that much higher in 11. Only 10 of the lower ones were converged saddles that lead to the products, and those were at most 0.5 eV lower.", "As a test of the program alone, VASP made r²SCAN+rVV10 single points on the same structures for 1099 steps of smaller fragments without spin. Its barriers differed from our DFT code's by a mean 0.004 eV (0.6% of their mean size), and by at most 0.03."], "outcome": "On the lowest proposed path DFT couldn't converge this step's saddle, so the barrier is only an estimate, which may be too high or too low. The top is no stationary point: DFT relaxed it with its reacting coordinates held where PET-MAD's path was highest, and with springs on any other bond within the adsorbate that was about to part. Its distances from the slab were held too, as a first relaxation slid away from that point or was otherwise unsound. ", "in_rev-vdW-DF2": {"apart": {"Ti(NH2)F*": "Ti to 1 N and 4 Ti; F to 1 Ti; N to 1 Ti"}, "at_the_top": {"bonds_to_the_slab_Å": {"Ti1–N(s)": [1.92], "Ti1–Ti(s)": [2.82, 2.98, 3.02, 3.15], "N3–Ti(s)": [2.15]}, "own_bonds_Å": {"Ti1–F2": 2.2, "Ti1–N3": 1.78, "F2–H4": 0.94, "N3–H5": 1.02}, "bader_charge_e": 0.1, "bader_charges_e": {"Ti1": 1.16, "F2": -0.77, "N3": -1.32, "H4": 0.67, "H5": 0.36}, "work_function_eV": {"clean": 3.17, "with_it": 3.09}, "d_band_centre_of_the_bonded_atoms_when_clean_eV": 0.79, "largest_move_of_a_slab_atom_Å": 0.18, "wavenumbers_cm-1": "639i 269i 40 81 136 163 208 249 278 322 349 458 775 3451 3658", "structure_Å": "Ti1 0.00 0.00 1.96; F2 0.65 -0.38 4.02; N3 -0.33 1.74 2.15; H4 1.30 0.28 3.88; H5 -0.64 2.56 2.68; Ti(s) -0.37 2.01 0.01; Ti(s) 2.21 0.29 -0.08; Ti(s) -2.10 -0.57 -0.09; Ti(s) 0.49 -2.29 -0.14; N(s) 0.05 -0.15 0.04"}}, "notes": ["Ti(HF)(NH)* has no energy, as it relaxed to TiH(NH)F*."], "run_times": ["a search for a fragment's poses with the learned potential PET-MAD (101 atoms): 366 s on 16 vCPUs (Intel Xeon).", "a search for a step's saddles with the learned potential PET-MAD (101 atoms): 740 s on 16 vCPUs (Intel Xeon).", "rev-vdW-DF2 search for a saddle and its ends in our DFT code, with the learned potential PET-MAD choosing the steps (101 atoms): 893 s on 16 vCPUs (AMD EPYC).", "rev-vdW-DF2 relaxation of a slab in our DFT code (96 atoms): 72 s on 16 vCPUs (Intel Xeon).", "rev-vdW-DF2 single point on a slab in our DFT code, with a search for lower electronic states, 3 runs (96 to 101 atoms): 53 to 684 s each on 16 vCPUs (AMD EPYC, Intel Xeon).", "r²SCAN+rVV10 single point on a slab in our DFT code, with a search for lower electronic states, 2 runs (96 to 101 atoms): 141 to 185 s each on 16 vCPUs (AMD EPYC).", "optB88-vdW single point on a slab in our DFT code, with a search for lower electronic states, 2 runs (96 to 101 atoms): 53 to 79 s each on 16 vCPUs (AMD EPYC, Intel Xeon).", "RPBE single point on a slab in our DFT code, with a search for lower electronic states, 2 runs (96 to 101 atoms): 46 to 125 s each on 16 vCPUs (AMD EPYC, Intel Xeon).", "rev-vdW-DF2 relaxation of a held top in our DFT code, with the learned potential PET-MAD choosing the steps (101 atoms): 331 s on 16 vCPUs (Intel Xeon).", "rev-vdW-DF2 force constants of an adsorbate by finite differences in our DFT code (101 atoms): 669 s on 16 vCPUs (Intel Xeon)."]}